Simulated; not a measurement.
{"formula": "Hf2ZrSi", "space_group": "Cmcm", "property": "plasma frequency and Fermi velocity", "method": {"name": "r²SCAN", "program": "The DFT code and BoltzTraP2 26.3.1", "known_error": "In our tests on 28 metals, its plasma frequencies missed the measured ones by 13% in the median and were mostly too high, most of all in the magnets Fe and FeSn, at 1.7 and 2.6 times the measured."}, "notes": ["BoltzTraP2 interpolated the bands from 235 irreducible k-points. The sums over the Fermi surface are at 300 K, without spin–orbit coupling. The plasma frequency is Drude's, unscreened. All electrons are taken to have one mean free path λ, which isn't calculated. Correlations that make electrons heavier are left out."], "values": {"plasma_frequency_eV": 3.38, "rms_fermi_velocity_1e5_m_per_s": 3.57, "resistivity_times_mean_free_path_1e-16_ohm_m2": 15.8, "lowest_plasma_frequency_eV": 2.09, "highest_plasma_frequency_eV": 4.35, "resistivity_times_mean_free_path_along_best_axis_1e-16_ohm_m2": 9.53, "resistivity_times_mean_free_path_along_worst_axis_1e-16_ohm_m2": 38.9}, "structure": {"cell": {"a": 3.618, "b": 10.701, "c": 8.384}, "sites": [["Hf", "8f", 0, 0.1379, 0.044], ["Zr", "4c", 0, 0.438, 0.25], ["Si", "4c", 0, 0.7368, 0.25]], "relaxed_in": "r²SCAN", "starting_structure": "a calculated one from the Alexandria database"}, "ground_state": {"method": "r²SCAN", "program": "dft", "energy_above_hull_meV_per_atom": 70, "magnetic_order": "none"}, "notes_on_the_results": {"notes": ["The plasma frequency is 4.35 eV along a, 3.31 along c and 2.09 along b, with a root mean square of 3.38. On their own k-mesh, these sums have 0.70 states per eV and atom at the Fermi level.", "The resistivity times λ is 9.53 × 10⁻¹⁶ Ω m² along a, 16.9 along c and 38.9 along b, with a harmonic mean of 15.8."]}, "run_times": {"this_property": ["r²SCAN single point with band energies (8 atoms, 288 k-points, bands at 88 k-points): 21 s on 4 vCPUs (AMD EPYC).", "r²SCAN single point with band energies, 2 runs (8 atoms, 288 k-points): 12 s (bands at 235 k-points) and 16 s (bands at 320 k-points) on 16 vCPUs (AMD EPYC).", "BoltzTraP2, band interpolation and Boltzmann transport, 2 runs (8 atoms, 6 bands): 3 s (88 irreducible k-points) and 3 s (235 irreducible k-points) on 4 vCPUs (AMD EPYC).", "Together these used 9.3 vCPU-minutes."]}}